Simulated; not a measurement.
{"formula": "CsK2Cu3As2", "space_group": "R-3m", "property": "orbital make-up of the electronic states", "method": {"name": "r²SCAN+rVV10, with Löwdin's projections of the states", "program": "our DFT code", "known_error": "In our tests on 61 crystals, our DFT code and VASP agreed within 0.05 eV on a centre and 1 point on a share nine times in ten, but another choice of orbitals often changes a share by 10 to 60% of itself, and typically moves a centre by 0.1 eV, or by 0.3 for an early metal's d and 0.7 for a metal's p."}, "notes": ["Our DFT code projects the states on free atoms' orbitals, made orthogonal by Löwdin's method, and our own script averages over energy, so counts and shares are approximate.", "A shell's centre is the mean energy of the middle 80% of its filled states, over all its element's atoms, and its marks are the means around their 10% and 90% points. Its count includes its share of the bonds, so a formally empty shell has one too.", "The shares of the highest filled and the lowest empty state are means over any states that are degenerate with them. Those within 0.3 eV can differ, since a flatter band nearby can outweigh that state.", "The empty d shell of Cs isn't projected on, so the other atoms' shares take in part of that weight.", "These states are calculated without spin–orbit coupling, which would split Cs 5p.", "The remaining notes are on the crystal's structure and ground state.", "The gap in r²SCAN+rVV10 is typically 20 to 30% too narrow, by our tests."], "caution": "Some of these results are doubtful; see the notes after them.", "values": {"filled_shells": {"Cs 5p": {"electrons_per_atom": 6.0, "centre_eV": -9.36, "lower_mark_eV": -9.6, "upper_mark_eV": -9.2}, "K 3p": {"electrons_per_atom": 6.0, "centre_eV": -14.51, "lower_mark_eV": -14.6, "upper_mark_eV": -14.4}, "Cu 3d": {"electrons_per_atom": 9.8, "centre_eV": -1.99, "lower_mark_eV": -3.0, "upper_mark_eV": -1.1}, "As 4s": {"electrons_per_atom": 1.7, "centre_eV": -10.22, "lower_mark_eV": -10.8, "upper_mark_eV": -6.2}, "As 4p": {"electrons_per_atom": 4.5, "centre_eV": -1.95, "lower_mark_eV": -3.7, "upper_mark_eV": -0.3}}, "shares_within_0.3_eV_of_the_valence_band_top_percent": {"As 4p": 50, "Cu 3d": 38, "the rest": 12}, "shares_within_0.3_eV_of_the_conduction_band_bottom_percent": {"As 4p": 8, "Cu 3d": 2, "As 4s": 1, "the rest": 90}, "shares_of_the_highest_filled_state_percent": {"Cu 3d": 49, "As 4p": 33, "the rest": 18}, "shares_of_the_lowest_empty_state_percent": {"As 4p": 9, "As 4s": 1, "the rest": 90}}, "structure": {"cell": {"a": 5.798, "c": 20.827}, "sites": [["Cs", "3a", 0, 0, 0], ["K", "6c", 0, 0, 0.4115], ["Cu", "9d", 0.5, 0, 0.5], ["As", "6c", 0, 0, 0.2446]], "relaxed_in": "r²SCAN+rVV10", "starting_structure": "a calculated one from the Open Quantum Materials Database"}, "ground_state": {"method": "r²SCAN+rVV10", "program": "our DFT code", "energy_above_hull_meV_per_atom": 0, "magnetic_order": "none"}, "notes_on_the_results": {"notes": ["Energies are from the valence-band top, and states are counted down to −12 eV, or −17 for Cs 5p, K 3p, As 4s and As 4p. A shell may have gaps between its marks, so its centre is a mean and needn't be a level. Weight in a distant band can pull a mark far out, and the centre too.", "The highest energy at which Cs 5p holds most of the states is −9.12 eV, and the next band begins 5.05 eV above that. The highest energy at which K 3p holds most of the states is −14.42 eV, and the next band begins 3.50 eV above that.", "The rest of the states lies in shells that aren't named, such as most elements' outer s, or in no orbital, as between the atoms. At the conduction-band bottom it is so large that the named shells are a poor description. Most metals' empty p shells aren't projected on, so their neighbours' counts and shares take in part of that weight."]}, "run_times": {"this_property": ["Our DFT code, r²SCAN+rVV10 single point with density of states (8 atoms, 5×5×5 k-mesh, 12×12×12 k-mesh for the density of states): 19 s on 16 vCPUs (Intel Xeon)."]}}